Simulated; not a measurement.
{"title": "A matched pair for the selective deposition of HfO₂: Hf(NMe₂)₄, with EtOH as the inhibitor, on TiN(100) and on HfO₂", "precursor": "Hf(NMe₂)₄ [tetrakis(dimethylamido)hafnium]", "inhibitor": "EtOH [ethanol]", "co-reactant": "H₂O [water]", "series": ["Selective deposition: Hf(NMe₂)₄ [tetrakis(dimethylamido)hafnium], after EtOH [ethanol], on two surfaces. The first is each member in turn, and the second is amorphous HfO₂ with 6.7 OH per nm²", "Selective deposition: Hf(NMe₂)₄ [tetrakis(dimethylamido)hafnium], after each inhibitor, on two surfaces. The first is bare TiN(100), and the second is amorphous HfO₂ with 6.7 OH per nm²"], "method": "Plane-wave PAW DFT, on periodic slabs. Learned potentials quenched any glass and proposed the poses and paths, and r²SCAN+rVV10 refined the lowest, so it gives the structures, bond lengths and charges. The other functionals' energies are single points on those structures, with hybrids only where the slab has a gap. A lower pose or path may exist, and only a few sorts of first reaction were searched. On a layer those were up to three sorts at what is left of the surface, and one attack on the inhibitor.", "known_errors": "Such calculations failed our test of whether they predict a measured selectivity. A kinetic rule, which we fixed beforehand, turned their energies into a call of growth on one surface, on the other, or with no selectivity. It was right for 22 of 50 published cases (44%), where always saying “no selectivity” is right for 25. Of the 25 selective cases it got 6 and had 3 backwards, and it called 9 of the other 25 selective. Where all the functionals agreed it was right for 19 of 38. On 24 further cases it got 11, as does that same guess. This tests the slabs, the energies and that rule together, and says nothing of any one energy's accuracy. The simpler comparisons of rates that are given here weren't tested themselves, and neither they nor the methods' agreement should be read as a forecast of whether or where a film grows. Each surface is one small, ideal patch, which is taken to stay as it is. A rate is that of the most reactive site that was found, however scarce, so a face with few such sites can seem as reactive as one with many. Steps, grain boundaries, dirt, later reactions, the precursor's decomposition in the gas and the growth of nuclei are left out, so a ratio of first steps' rates isn't a film's selectivity. This method's transition states missed our check against measurements: r²SCAN+rVV10 put 18 of 19, mostly of small molecules on silicon and metals, lower against the gas than experiments do, and was off by 0.38 eV on average (76% of their mean size, or 3.7 decades in a rate at 250 °C), and rev-vdW-DF2 by 0.30 eV (59%). A second check judged r²SCAN+rVV10's mean errors by pass marks that we fixed beforehand. Its measurements are mostly of small molecules, and its desorptions mostly of weakly bound ones, near 200 K. The 55 free-energy barriers to desorption from metals were 22% off, mostly too high, which passes, but is no better than guessing one value for all (rev-vdW-DF2 was 30% off, mostly too low, and misses). Without Au and Ag r²SCAN+rVV10's error is 32%, which would miss. The 31 on bare oxides and graphite were 18% off, which passes (rev-vdW-DF2 was 29% off, and misses). The 20 prefactors of desorption were 1.5 decades off, mostly too high, which only just passes, but is no better than guessing one value for all. The 16 free-energy barriers to a first reaction on metals were 26% off, mostly too low, which misses (rev-vdW-DF2 was 26% off, mostly too low, and misses). The 14 free-energy barriers to a layer's decomposition on metals were 51% off, mostly too high, which misses, and is no better than guessing one value for all (rev-vdW-DF2 was 50% off, and misses). The worst was four times too high, in a perfect layer that left its fragments no free site, and 3 more layers gave no value. The 10 chances that a precursor reacts at a collision were 4.2 decades off, too high in 8, which misses, and is no better than guessing one value for all (rev-vdW-DF2 was 4.0 decades off, too high in 8, and misses). About half of those references are our estimates from the dose that saturates a face, whereas the calculation is for its best site. The 12 chances that H₂ or CH₄ reacts at a collision with a metal were 1.6 decades off, too high in 12, which passes (rev-vdW-DF2 was 1.0 decades off, too high in 10, and passes). The 43 full layers' densities were 27% off, which misses. On metals the outcome was right for 42 of 43 molecules that react on heating, and 18 of 27 that leave whole, which misses. Another 5 of its slowest cases hadn't ended. No rate was checked for a precursor of Mo, Ru or Hf, on a native oxide, or for any precursor on a layer. ", "definitions": "Energies are electronic ones, in eV, with no zero-point term. A binding energy, a top and a reaction energy count from the surface and the molecule apart, and are negative where they lie lower. A reaction's top is its highest saddle, or what stands in for one, and its products may lie higher still. Its barrier is that top above the whole molecule's bound state, as it's given. No barrier was searched between that state and the gas or a path's start, so the desorption barrier is taken as the binding's size. A reaction's values are those of the site where its path was followed, and its product may lie lower at another. A table of the fastest reaction's rates takes each method's own fastest at each temperature. But on a layer each reaction's way in from the gas was followed too, and gives the top where it's the harder step. A layer's loss counts from the intact layer, with any co-reactant apart. It's that of one of the better-held molecules, so a weaker one may go sooner, and the last ones later. A method that has no value for it is given r²SCAN+rVV10's in the fates. Those and the uptakes are a freshly dosed layer's, before any co-reactant. A star marks what is bound to the surface, and ·H a molecule or ligand that has taken up a hydrogen.", "rates": {"about": "Rates are by transition-state theory, from each named method's energies on r²SCAN+rVV10's structures, with a value for each temperature. The spread is the range of the methods' logarithms. rev-vdW-DF2 and optB88-vdW are close kin, so their agreement shows little. Gases are ideal, with their translation, rigid rotation, symmetry number and spin. Calculated vibrations are r²SCAN+rVV10's harmonic ones, of the whole molecule and of the surface's light atoms that it engages. A small imaginary one counts as real, and any under 50 cm⁻¹ is raised to that. Estimated vibrations come from a rule of ours, which turns a gas's rigid motions into soft vibrations and is fitted to calculated ones, so their prefactors are only typical ones. On 919 calculated states, most of them outside that fit, it misses the free energy's thermal part by 12% on average (about 13-fold in a rate at 280 °C), and by far more with bulky ligands, so it's shifted to match a like calculated state where there is one. For a bulky precursor that is bonded or reacting on an insulator's layer, that shift instead comes from fits of ours to how tightly its structure is held, made on about 4,000 calculated states. With each face left out in turn, they miss those states' thermal part by 5% on average (about threefold in a rate at 250 °C). They're less sure in the most crowded states, and at a top that is no saddle. On a conductor's layer the same fits are used, and are less sure, since they were made on insulators. They're corrected there by half of their mean miss on the clean face, for that precursor or else for others. Every site is taken to cover 0.2 nm², to match the calculated one, to ignore its neighbours and to trap each molecule that strikes it while it's empty. Desorption follows from that by detailed balance. “At once” marks a constant over kT/h, about 10¹³ s⁻¹, where this theory fails and no spread is given. A reaction's rate is how fast an unreacted site is converted for good, if that were its only reaction. A product can fall back until its by-product leaves, or until a further step uses it up, which is assumed to take a second. Only the time that a site spends unreacted is counted, so a rate can exceed that step's. A layer's group that leaves as a molecule counts as lost only once it's in the gas. An H atom that splits off an arriving molecule on a metal is assumed not to return. The rate includes the wait for a molecule, so it can't exceed the collisions, and methods that all reach that limit may still differ on the barrier. Tunnelling, other conformers and a weakly bound molecule's free gliding are left out, so the spread isn't the whole error. These are single steps on an ideal face, and not rates of growth.", "celsius": [150, 250, 350], "pressures_Pa": {"precursor": 10, "inhibitor": 100, "co-reactant": 100}}, "surfaces": {"TiN(100)": {"is": "bare TiN(100)", "work_function_eV": {"r²SCAN+rVV10": 2.79}}, "HfO₂": {"is": "amorphous HfO₂ with 6.7 OH per nm²", "note": "This is one patch of 1.2 nm² of one glass, whose sites differ from each other and from other patches'.", "slab's_band_edges_from_the_vacuum_eV": {"r²SCAN+rVV10": {"highest_filled": -5.69, "lowest_empty": -1.4}, "HSE06-D3(BJ)": {"highest_filled": -6.39, "lowest_empty": -1.07}}}}, "precursor_on_the_clean_surfaces": {"TiN(100)": {"cell": "1.16 nm², 104 atoms before the gas, 3×3 k-points and 510 eV", "whole_molecule": {"held_by": "1 bond between its Hf and the face's N and 3 bonds between its N and the face's Ti", "shortest_distances_Å": {"its Hf to the face's N": 2.29, "its N to the face's Ti": 2.28}, "its_most_stretched_bond": "Hf–N, by 8%", "bader_charge_of_the_bound_molecule_e": -0.21, "binding_energy_eV": {"r²SCAN+rVV10": -3.03, "rev-vdW-DF2": -2.52, "optB88-vdW": -2.81, "spread": "0.51 eV (17%)"}, "vibrations": "calculated", "desorption": {"log10_rate_constant_per_second": {"r²SCAN+rVV10": [-11.3, -4.6, -0.1], "rev-vdW-DF2": [0.4, 4.1], "optB88-vdW": [-8.6, -2.5, 1.7]}}}, "fastest_reaction_by_r²SCAN+rVV10_at_250_C": {"equation": "Hf(NMe₂)₄ → C₈H₂₃HfN₄* + H*, by C–H scission, on the face's metal atoms", "doubts": ["Some of these results are doubtful; see the notes after them."], "sort": "scission of one of its C–H bonds on the face's metal atoms", "lengths_at_its_top_Å": {"C–H, parting": 1.55}, "bader_charge_of_the_gas's_atoms_at_its_end_e": -1.19, "reaction_energy_eV": {"r²SCAN+rVV10": -2.97, "rev-vdW-DF2": -2.24, "optB88-vdW": -2.57, "spread": "0.73 eV (25%)"}, "vibrations": "calculated", "notes_on_the_results": {"doubts": ["By r²SCAN+rVV10 at 250 °C its H could return within a second, so its rate holds only if that H is carried off.", "On its path the molecule comes near its periodic image, so the values include that contact."]}}, "other_reactions": [{"equation": "Hf(NMe₂)₄ → Hf(NMe₂)₃* + NMe₂*", "doubts": ["Some of these results are doubtful; see the notes after them."], "r²SCAN+rVV10": {"reaction_energy_eV": -2.35}, "notes_on_the_results": {"doubts": ["At 250 °C its product mostly falls back.", "On its path the molecule comes near its periodic image, so the values include that contact."]}}, {"equation": "Hf(NMe₂)₄ → C₈H₂₃HfN₄* + H*, by C–H scission, with the H going to the face's N", "doubts": ["Some of these results are doubtful; see the notes after them."], "r²SCAN+rVV10": {"reaction_energy_eV": -1.96}, "notes_on_the_results": {"doubts": ["At 250 °C its product mostly falls back.", "On its path the molecule comes near its periodic image, so the values include that contact."]}}]}, "HfO₂": {"cell": "1.19 nm², 105 atoms before the gas, 1×1 k-points and 540 eV", "doubts": ["Some of these results are doubtful; see the notes after them."], "whole_molecule": {"held_by": "1 bond between its Hf and the face's O, 1 bond between its N and the face's Hf and 1 hydrogen bond between its N and the face's H", "shortest_distances_Å": {"its Hf to the face's O": 2.13, "its N to the face's Hf": 2.33, "its N to the face's H": 1.88}, "its_most_stretched_bond": "Hf–N, by 11%", "bader_charge_of_the_bound_molecule_e": 0.07, "binding_energy_eV": {"r²SCAN+rVV10": -2.19, "rev-vdW-DF2": -1.83, "optB88-vdW": -2.14, "HSE06-D3(BJ)": -2.18, "ωB97M-V": -2.24, "spread": "0.41 eV (19%)"}, "vibrations": "calculated", "desorption": {"log10_rate_constant_per_second": {"r²SCAN+rVV10": [-2.5, 2.2], "rev-vdW-DF2": [1.7, 5.7, 8.3], "optB88-vdW": [-1.9, 2.7, 5.9], "HSE06-D3(BJ)": [-2.4, 2.3], "ωB97M-V": [-3.2, 1.7, 5.0]}}}, "fastest_reaction_by_r²SCAN+rVV10_at_250_C": {"equation": "O–H* + Hf(NMe₂)₄ → O–Hf(NMe₂)₃* + HNMe₂", "doubts": ["Some of these results are doubtful; see the notes after them."], "sort": "exchange of its NMe₂ with the face's O–H", "lengths_at_its_top_Å": {"O–H, parting": 1.1, "H–N, forming": 1.5, "Hf–O, forming": 2.56}, "desorption_barrier_of_the_by_product_eV": {"r²SCAN+rVV10": 1.08, "rev-vdW-DF2": 0.94, "optB88-vdW": 1.08, "HSE06-D3(BJ)": 0.92, "ωB97M-V": 1.17, "spread": "0.25 eV (23%)"}, "vibrations": "calculated and estimated", "notes_on_the_results": {"doubts": ["Another proposed path, which might be lower, came to nothing in DFT."]}}, "other_reactions": [{"equation": "Hf(NMe₂)₄ → HfC₈H₂₄N₄(H)*, with what it took from the face in brackets", "no_result": "DFT followed it, but its top, its product or its rate was unsound, so its values are left out. As calculated it wasn't clearly faster than those that are given, though it might be."}, {"equation": "Hf(NMe₂)₄ → Hf(NMe₂)₃* + NMe₂*", "no_result": "DFT followed it, but its top, its product or its rate was unsound, so its values are left out. As calculated it wasn't clearly faster than those that are given, though it might be."}], "notes_on_the_results": {"doubts": ["The face has rearranged under the bound molecule, in that 1 of its Hf–O bonds parted. The binding includes that, and no barrier to it was searched for."]}}}, "inhibitor_on_the_clean_surfaces": {"TiN(100)": {"cell": "1.16 nm², 104 atoms before the gas, 3×3 k-points and 540 eV", "whole_molecule": {"held_by": "1 bond between its O and the face's Ti and 1 hydrogen bond between its H and the face's N", "shortest_distances_Å": {"its O to the face's Ti": 2.28, "its H to the face's N": 2.18}, "bader_charge_of_the_bound_molecule_e": -0.03, "binding_energy_eV": {"r²SCAN+rVV10": -0.9, "rev-vdW-DF2": -0.77, "optB88-vdW": -0.86, "spread": "0.13 eV (14%)"}, "vibrations": "calculated", "desorption": {"log10_prefactor_per_second_at_250_C": 16.7, "log10_rate_constant_per_second": {"r²SCAN+rVV10": [7.2, 9.0, 10.2], "rev-vdW-DF2": [8.7, 10.2, 11.2], "optB88-vdW": [7.6, 9.4, 10.5], "spread": [1.5, 1.2, 1.0]}}}, "fastest_reaction_by_r²SCAN+rVV10_at_250_C": {"equation": "EtOH → OEt* + H*, by O–H scission, with the H going to the face's N", "doubts": ["Some of these results are doubtful; see the notes after them."], "sort": "scission of its O–H bond at the face's N", "lengths_at_its_top_Å": {"O–H, parting": 1.27, "H–N, forming": 1.26}, "bader_charge_of_the_gas's_atoms_at_its_end_e": -0.27, "reaction_energy_eV": {"r²SCAN+rVV10": -0.86, "rev-vdW-DF2": -0.66, "optB88-vdW": -0.77, "spread": "0.20 eV (23%)"}, "vibrations": "calculated", "log10_prefactor_per_second_at_250_C": 12.6, "notes_on_the_results": {"doubts": ["By r²SCAN+rVV10 at 250 °C its H could return within a second, so its rate holds only if that H is carried off."]}}, "other_reactions": [{"equation": "EtOH → C₂H₅O* + H*, by C–H scission, with the H going to the face's N", "r²SCAN+rVV10": {"reaction_energy_eV": 0.15}, "notes_on_the_results": {"doubts": ["At 250 °C its product mostly falls back."]}}, {"equation": "EtOH → C₂H₅O* + H*, by C–H scission, on the face's metal atoms", "r²SCAN+rVV10": {"reaction_energy_eV": -0.38}}]}, "HfO₂": {"cell": "1.19 nm², 105 atoms before the gas, 1×1 k-points and 540 eV", "whole_molecule": {"held_by": "1 bond between its O and the face's Hf and 1 hydrogen bond between its H and the face's O", "shortest_distances_Å": {"its O to the face's Hf": 2.28, "its H to the face's O": 1.73}, "its_most_stretched_bond": "O–H, by 4%", "bader_charge_of_the_bound_molecule_e": 0.01, "binding_energy_eV": {"r²SCAN+rVV10": -1.2, "rev-vdW-DF2": -1.04, "optB88-vdW": -1.2, "HSE06-D3(BJ)": -1.16, "ωB97M-V": -1.21, "spread": "0.17 eV (14%)"}, "vibrations": "calculated", "desorption": {"log10_prefactor_per_second_at_250_C": 17.5, "log10_rate_constant_per_second": {"r²SCAN+rVV10": [4.4, 7.0, 8.6], "rev-vdW-DF2": [6.4, 8.5, 10.0], "optB88-vdW": [4.5, 7.0, 8.7], "HSE06-D3(BJ)": [7.3, 9.0], "ωB97M-V": [4.4, 6.9, 8.6]}}}, "fastest_reaction_by_r²SCAN+rVV10_at_250_C": {"equation": "OH* + EtOH → OEt* + H₂O", "sort": "condensation of its O–H with the face's O–H group", "lengths_at_its_top_Å": {"O–H, parting": 1.18, "H–O, forming": 1.24, "Hf–O, forming": 2.22}, "reaction_energy_with_the_by_product_in_the_gas_eV": {"r²SCAN+rVV10": -0.07, "rev-vdW-DF2": -0.04, "optB88-vdW": -0.09, "HSE06-D3(BJ)": -0.12, "ωB97M-V": -0.05, "spread": "0.08 eV"}, "desorption_barrier_of_the_by_product_eV": {"r²SCAN+rVV10": 0.97, "rev-vdW-DF2": 0.82, "optB88-vdW": 0.91, "HSE06-D3(BJ)": 0.85, "ωB97M-V": 0.98, "spread": "0.16 eV (16%)"}, "vibrations": "calculated", "log10_prefactor_per_second_at_250_C": 13.0}, "other_reactions": [{"equation": "EtOH → OEt* + H*, by O–H scission", "r²SCAN+rVV10": {"reaction_energy_eV": -1.04}, "notes_on_the_results": {"doubts": ["At 250 °C its product mostly falls back."]}}]}}, "inhibitor_layers": {"TiN(100)": {"form": "a layer of C₂H₅O from EtOH, held by O–Ti bonds (EtOH → C₂H₅O* + ½ H₂)", "molecules_in_the_cell": 12, "molecules_per_nm2": 6.7, "bonds_to_the_face": {"O–Ti": {"for_each_molecule": 1.0, "mean_Å": 1.82}}, "share_of_the_face_hidden_from_above": 0.98, "widest_opening_from_above_Å": 0.5, "widest_opening_with_one_missing_Å": 2.6, "energy_of_adding_the_first_eV": {"r²SCAN+rVV10": -1.43, "rev-vdW-DF2": -1.22, "optB88-vdW": -1.38, "spread": "0.21 eV (15%)"}, "loss_by_heat": {"equation": "C₂H₅O* → C₂H₅* + O*", "doubts": ["Some of these results are doubtful; see the notes after them."], "reaction_energy_eV": {"r²SCAN+rVV10": 0.72, "rev-vdW-DF2": 0.97}, "vibrations": "calculated and estimated", "log10_rate_of_crossing_its_top_per_molecule_per_second": {"r²SCAN+rVV10": [-9.0, -1.7], "rev-vdW-DF2": [-9.2, -4.8, -1.8], "optB88-vdW": [-8.1, -3.9, -1.1]}, "notes_on_the_results": {"doubts": ["By r²SCAN+rVV10 at 250 °C its product mostly falls back, so its rate of crossing is an upper limit on its decomposing by this path.", "In C₂H₅O* → C₂H₅* + O* nothing was followed to the gas. Its products lie where the path ended, which may be far above their lowest places. So the molecule may decompose nearly as fast as it crosses that top."]}}, "loss_by_H₂O": {"equation": "C₂H₅O* + H₂O → EtOH + OH*", "note": "In r²SCAN+rVV10 its top is crossed far faster than this, and the rate is set by the escape of what leaves.", "reaction_energy_with_the_by_product_adsorbed_eV": {"r²SCAN+rVV10": -0.89, "rev-vdW-DF2": -0.73, "optB88-vdW": -0.74, "spread": "0.16 eV (18%)"}, "reaction_energy_with_the_by_product_in_the_gas_eV": {"r²SCAN+rVV10": 0.51, "rev-vdW-DF2": 0.45, "optB88-vdW": 0.58, "spread": "0.13 eV (25%)"}, "vibrations": "calculated", "log10_rate_per_molecule_per_second": {"r²SCAN+rVV10": [0.4, 2.1, 2.8], "rev-vdW-DF2": [1.6, 2.6, 3.3], "optB88-vdW": [0.1, 1.4, 2.2], "spread": [1.5, 1.2, 1.1]}}}, "HfO₂": {"form": "a layer of C₂H₅O from EtOH, held by O–Hf bonds, in place of some of the face's OH (EtOH + OH* → C₂H₅O* + H₂O)", "molecules_in_the_cell": 7, "molecules_per_nm2": 5.9, "height_Å": 2.4, "bonds_to_the_face": {"O–Hf": {"for_each_molecule": 1.7, "mean_Å": 2.14}}, "share_of_the_face_hidden_from_above": 0.85, "widest_opening_from_above_Å": 3.0, "widest_opening_with_one_missing_Å": 3.3, "face's_protons_left_in_the_cell": {"O–H": 1}, "energy_of_adding_the_first_eV": {"r²SCAN+rVV10": -0.16, "rev-vdW-DF2": -0.15, "optB88-vdW": -0.19, "HSE06-D3(BJ)": -0.18, "ωB97M-V": -0.16, "spread": "0.04 eV (25%)"}, "loss_by_heat": {"equation": "C₂H₅O* + H* → EtOH", "reaction_energy_with_the_by_product_in_the_gas_eV": {"r²SCAN+rVV10": 1.13, "rev-vdW-DF2": 0.88, "optB88-vdW": 1.02, "HSE06-D3(BJ)": 1.08, "ωB97M-V": 1.12, "spread": "0.25 eV (22%)"}, "vibrations": "calculated", "log10_rate_per_molecule_per_second": {"r²SCAN+rVV10": [8.0, 9.4], "rev-vdW-DF2": [8.4, 9.7, 10.4], "optB88-vdW": [6.9, 8.9, 10.0], "HSE06-D3(BJ)": [6.2, 8.4], "ωB97M-V": [5.7, 7.9]}, "notes_on_the_results": {"doubts": ["The step C₂H₅O* + H* → EtOH uses up a cell's 1 remaining acidic H, so by itself it can take at most 1 of its 7 molecules, and only thins the layer."]}}, "loss_by_H₂O": {"equation": "C₂H₅O* + H₂O → EtOH + OH*", "reaction_energy_with_the_by_product_in_the_gas_eV": {"r²SCAN+rVV10": 0.16, "rev-vdW-DF2": 0.16, "optB88-vdW": 0.26, "HSE06-D3(BJ)": 0.21, "ωB97M-V": 0.21, "spread": "0.10 eV (62%)"}, "vibrations": "calculated", "log10_rate_per_molecule_per_second": {"r²SCAN+rVV10": [3.8, 5.0], "rev-vdW-DF2": [4.8, 4.5, 4.1], "optB88-vdW": [3.3, 4.5, 4.5], "HSE06-D3(BJ)": [4.3, 4.2, 3.9], "ωB97M-V": [3.2, 4.5]}}}}, "precursor_on_a_full_layer": {"TiN(100)": {"cell": "1.78 nm², with 256 atoms in the slab and its layer, 2×2 k-points and a cutoff of 540 eV", "not_searched": ["The clean face's reaction Hf(NMe₂)₄ → C₈H₂₃HfN₄* + H*, by C–H scission, with the H going to the face's N wasn't searched here.", "The clean face's reaction Hf(NMe₂)₄ → Hf(NMe₂)₃* + NMe₂* wasn't searched here.", "The products of scission of one of its C–H bonds on the face's metal atoms didn't keep their bonds as DFT relaxed them."], "whole_molecule": {"held_by": "no bond or hydrogen bond, going by distances", "shortest_distances_Å": {"its H to an inhibitor's H": 2.11}, "height_of_its_Hf_above_the_undisturbed_layer's_highest_heavy_atom_Å": 4.2, "bader_charge_of_the_bound_molecule_e": 0.01, "binding_energy_eV": {"r²SCAN+rVV10": -0.57, "rev-vdW-DF2": -0.49, "optB88-vdW": -0.76, "spread": "0.27 eV (47%)"}, "vibrations": "estimated", "desorption": {"log10_rate_constant_per_second": {"r²SCAN+rVV10": ["at once", "at once", "at once"], "rev-vdW-DF2": ["at once", "at once", "at once"], "optB88-vdW": [11.4, 12.9, "at once"]}}}}}, "precursor_on_a_layer_with_one_molecule_missing": {"TiN(100)": {"cell": "1.78 nm², with 248 atoms in the slab and its layer, 2×2 k-points and a cutoff of 540 eV", "not_searched": ["The clean face's reaction Hf(NMe₂)₄ → C₈H₂₃HfN₄* + H*, by C–H scission, with the H going to the face's N wasn't searched here.", "The clean face's reaction Hf(NMe₂)₄ → Hf(NMe₂)₃* + NMe₂* wasn't searched here.", "The products of scission of one of its C–H bonds on the face's metal atoms didn't keep their bonds as DFT relaxed them."], "whole_molecule": {"held_by": "no bond or hydrogen bond, going by distances", "shortest_distances_Å": {"its Hf to an inhibitor's H": 3.12}, "height_of_its_Hf_above_the_undisturbed_layer's_highest_heavy_atom_Å": 3.0, "bader_charge_of_the_bound_molecule_e": 0.02, "binding_energy_eV": {"r²SCAN+rVV10": -0.73, "rev-vdW-DF2": -0.58, "optB88-vdW": -0.9, "spread": "0.32 eV (44%)"}, "vibrations": "estimated", "desorption": {"log10_rate_constant_per_second": {"r²SCAN+rVV10": [11.7, "at once", "at once"], "rev-vdW-DF2": ["at once", "at once", "at once"], "optB88-vdW": [9.7, 11.5, 12.7]}}}, "fastest_reaction_by_r²SCAN+rVV10_at_250_C": {"equation": "[C₂H₅O]* + Hf(NMe₂)₄ → NMe₂* + [C₂H₅O]Hf(NMe₂)₃, where the inhibitor's group is in square brackets", "doubts": ["Some of these results are doubtful; see the notes after them."], "sort": "an attack at the O that anchors the inhibitor, with a ligand going to the face's Ti", "lengths_at_its_top_Å": {"Hf–N, parting": 2.85, "Hf–O, forming": 2.2, "N–Ti, forming": 2.07}, "reaction_energy_with_the_by_product_in_the_gas_eV": {"r²SCAN+rVV10": 0.29, "rev-vdW-DF2": 0.27, "optB88-vdW": 0.3, "spread": "0.03 eV (10%)"}, "desorption_barrier_of_the_by_product_eV": {"r²SCAN+rVV10": 0.57, "rev-vdW-DF2": 0.3, "optB88-vdW": 0.69, "spread": "0.39 eV (68%)"}, "vibrations": "estimated", "log10_prefactor_per_second_at_250_C": 6.7, "notes_on_the_results": {"doubts": ["Other bonds changed too, or an inhibitor was pushed up, and the energies include that."]}}}}, "comparison": {"about": "These are calculated steps on ideal slabs, and no forecast of whether or where a film grows, even where the methods agree. A rule that we built on such steps called 22 of 50 published cases of selective deposition rightly (44%), where always saying “no selectivity” gets 25. What follows comes from the same states as the rates above. The precursor's uptake is how often an empty site gains it for at least a second. Where the bound molecule stays that long, every collision is assumed to count, less any that a calculated saddle before that state turns back. Otherwise it's the collisions times the chance of its likeliest reaction that leaves its central atom there. It has a range where a product can fall back or carry that atom off, or where the whole molecule, if it ignored its neighbours, would fill most sites but leaves within a second, as the further step that uses that state up takes a second or no time. Where r²SCAN+rVV10 has a by-product leave within that second, its calculated exit is the further step, and gives no range. By our own criterion the inhibitor stays where a lone molecule takes the layer's form within 100 s at 100 Pa, and then can't return to the gas within a second. A form that loses an H to a metal, or an acidic one to a bare metallic nitride's N or a metal's adsorbed O (whose hop to the metal is assumed), stays instead unless it's over 0.2 eV uphill in free energy, with that H adsorbed or gone as H₂ at 0.1 Pa, and always where we lack the H's energy. The layer is then taken to be complete, unless heat removes one of its molecules, or takes one over the top of a scission on a metal (other than a β hydrogen's), within a second, which may only thin it, and the precursor then has no rate. Nor has it where a form that wouldn't last crosses such a top, or loses one of two fragments other than H, sooner than it returns to the gas. Otherwise, where no form stays the surface is taken to be clean, though a few molecules may still break there, and where only another form does, whose layer wasn't calculated, the precursor has no rate. A layer is full by our own cut-off on what a further molecule gains, and a missing molecule's site is as it was before the inhibitor came. Further bonds, cross-links and reactions of a molecule's leftover ligands are left out, and only a few sorts of loss were searched. A form that has given off a by-product is assumed not to return, though on a hydroxylated oxide it might, by taking a neighbouring OH's proton.", "the_inhibitor's_fate": {"TiN(100)": {"r²SCAN+rVV10": ["stays", "stays", "stays"], "rev-vdW-DF2": ["stays", "stays", "stays"], "optB88-vdW": ["stays", "stays", "stays"]}, "HfO₂": {"r²SCAN+rVV10": ["is thinned by heat", "is thinned by heat", "is thinned by heat"], "rev-vdW-DF2": ["is thinned by heat", "is thinned by heat", "is thinned by heat"], "optB88-vdW": ["is thinned by heat", "is thinned by heat", "is thinned by heat"], "HSE06-D3(BJ)": ["is thinned by heat", "is thinned by heat", "is thinned by heat"], "ωB97M-V": ["is thinned by heat", "is thinned by heat", "is thinned by heat"]}}, "log10_of_the_precursor's_uptake_on_TiN(100)_over_that_on_HfO₂": {"without the inhibitor": {"r²SCAN+rVV10": [0.0, 0.0, 0.0], "rev-vdW-DF2": [0.0, 0.0, 0.1], "optB88-vdW": [0.0, 0.0, 0.0], "spread": [0.0, 0.0, 0.1]}}, "at_250_C": {"the inhibitor": "By r²SCAN+rVV10, on TiN(100) the inhibitor stays, and on HfO₂ it is thinned by heat. On TiN(100) the layer's form lasts only if the H that it loses is carried off. On TiN(100) H₂O removes a better-held molecule of the layer in very roughly 10^-2 s (C₂H₅O* + H₂O → EtOH + OH*, +0.5 eV). What that leaves can differ from the calculated gap. On HfO₂ heat removes a better-held molecule of the layer in about 10^-8 s (C₂H₅O* + H* → EtOH, +1.1 eV), but that uses up the acidic H, and so only thins it. What that leaves can differ from the calculated gap. On HfO₂ H₂O removes a better-held molecule of the layer in about 10^-5 s (C₂H₅O* + H₂O → EtOH + OH*, +0.2 eV). What that leaves can differ from the calculated gap.", "without the inhibitor": "By r²SCAN+rVV10, on TiN(100) the precursor binds by 3.0 eV and stays, and is assumed to be taken up at every collision, which is an upper limit, as any barrier on its way in is left out. On HfO₂ the precursor is taken up by reacting (O–H* + Hf(NMe₂)₄ → O–Hf(NMe₂)₃* + HNMe₂), at about 10^4 s⁻¹. Its calculated uptake is within tenfold on the two by all 3 methods. It's over 1 s⁻¹ on both by all 3 methods."}}, "run_times": {"about": "Measured hours of all the calculations that this pair draws on, most of which other records share. A card is a GPU.", "programs": ["dft", "dft", "PET-MAD-S 1.6.0", "dft-python", "simple-dftd3 1.7"], "r²SCAN+rVV10": {"core_hours": 2503.26}, "rev-vdW-DF2": {"core_hours": 203.79}, "optB88-vdW": {"core_hours": 283.8}, "HSE06-D3(BJ)": {"core_hours": 29.49, "card_hours": 0.28}, "ωB97M-V": {"core_hours": 102.78, "card_hours": 0.59}, "searches, and other runs": {"core_hours": 1205.22, "card_hours": 0.36}}}